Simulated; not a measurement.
{"formula": "Zr3FeRh2", "space_group": "P4/mmm", "property": "relaxed structure and formation energy", "method": {"name": "r²SCAN", "program": "dft", "known_error": "On magnetic metals in our tests, it missed measured formation enthalpies by 0.08 eV per atom and volumes by 2% on average. Its competing phases and elements may have used any of our builds. Put on one zero, their energies agreed within 0.13 meV per atom in nine of ten, but about one magnetic run in fifty ended in another state."}, "notes": ["A learned potential took the relaxation's first steps, and DFT finished it. No distortion of lower symmetry was looked for, except any that an order of spins or orbitals brings, so the crystal may be unstable against one.", "The hull is built from a list of measured and predicted phases of these elements, in the same method. Most of those were relaxed by a learned potential and then loosely by DFT, which in a few left the potential's cell as it was.", "In our tests the cohesive energies of 22 transition metals missed by 0.4 eV per atom on average, and a compound carries its elements' errors in proportion.", "The states at the Fermi level are averaged over about 0.1 eV.", "A label such as Zr1 counts that element's sites, in the structure's order.", "The formation energy is relative to ω-Zr (lower in r²SCAN than its usual form), ferromagnetic bcc Fe and fcc Rh.", "Our list of phases has no other structure of this formula, so none was compared.", "r²SCAN puts the magnetic metals Cr, Fe and Co too low in energy beside many of their compounds, so one that has been made can seem unstable, most of all where that element is among its competing phases. In our tests, the formation energies of CoSb, Co₂P, Zr₂Co, HfCo₂, FeGe, FeSi and Cr₃Si lay about 0.1 to 0.2 eV per atom above measured ones, but those of Pt's alloys with Cr or Fe (CrPt₃, FePt, FePt₃ and Fe₃Pt) lay about as far below.", "r²SCAN can give a metal moments that are too large, or that the real one lacks, and can choose the wrong order."], "structure": {"cell": {"a": 3.264, "c": 9.737}, "sites": [["Zr", "1a", 0, 0, 0], ["Zr", "2g", 0, 0, 0.3404], ["Fe", "1d", 0.5, 0.5, 0.5], ["Rh", "2h", 0.5, 0.5, 0.1632]], "relaxed_in": "r²SCAN", "before_relaxation": {"source": "a calculated one from the Alexandria database", "space_group": "P4/mmm", "cell": {"a": 3.27, "c": 9.779}, "sites": [["Zr", "1a", 0, 0, 0], ["Zr", "2g", 0, 0, 0.341], ["Fe", "1d", 0.5, 0.5, 0.5], ["Rh", "2h", 0.5, 0.5, 0.1664]]}}, "values": {"formation_energy_eV_per_atom": -0.579, "energy_above_hull_meV_per_atom": 54, "cohesive_energy_eV_per_atom": 6.01, "band_gap_eV": 0.0, "states_at_fermi_level_per_eV_per_atom": 0.71, "unenhanced_sommerfeld_coefficient_mJ_per_K2_per_mol_of_atoms": 1.68, "density_g_per_cm3": 8.57, "volume_Å3_per_atom": 17.29, "magnetic_order": "ferromagnetic", "kind_of_order_is_decided_in_this_method": true, "net_moment_μB_per_formula_unit": 1.09, "dimensions_of_bonding": 3, "is_polar": false, "nearest_neighbours_Å": {"Zr–Fe": 2.78, "Zr–Rh": 2.8}, "neighbours": {"Zr1": "8 Rh at 2.80 Å and 6 Zr (4 at 3.26 and 2 at 3.31 Å)", "Zr2": "4 Fe at 2.78 Å, 4 Rh at 2.88 Å and 6 Zr (1 at 3.11, 4 at 3.26 and 1 at 3.31 Å)", "Fe": "8 Zr at 2.78 Å, 4 Fe at 3.26 Å and 2 Rh at 3.28 Å", "Rh": "8 Zr (4 at 2.80 and 4 at 2.88 Å), 5 Rh (1 at 3.18 and 4 at 3.26 Å) and 1 Fe at 3.28 Å"}, "lowest_mixture_of_other_formulas": [{"formula": "ZrRh", "space_group": "Pnma", "share_of_atoms": 0.542, "formation_energy_eV_per_atom": -0.871, "structure_is_from": "the Materials Project"}, {"formula": "ZrFe2", "space_group": "Fd-3m", "share_of_atoms": 0.25, "formation_energy_eV_per_atom": -0.199, "structure_is_from": "the Materials Project"}, {"formula": "Zr7Rh3", "space_group": "P6_3mc", "share_of_atoms": 0.208, "formation_energy_eV_per_atom": -0.532, "structure_is_from": "Alexandria"}], "energy_above_that_mixture_meV_per_atom": 54}, "run_times": {"relaxation_and_ground_state": ["The learned potential PET-OMat, first guess at the structure, which DFT may not use (6 atoms): 8 s on 4 vCPUs (AMD EPYC).", "r²SCAN single point, 13 runs: from 8 s (6 atoms, 100 k-points, spin-polarised) to 43 s (12 atoms, 196 k-points, spin-polarised, light settings) on 4 vCPUs (AMD EPYC), summing to 4.9 min.", "r²SCAN single point, 6 runs (spin-polarised): from 14 s (12 atoms, 216 k-points, light settings) to 53 s (24 atoms, 242 k-points) on 16 vCPUs (AMD EPYC), summing to 2.5 min.", "r²SCAN relaxation, 5 runs (spin-polarised): from 8 s (6 atoms, 384 k-points, 5 steps) to 84 s (24 atoms, 242 k-points, 4 steps) on 16 vCPUs (AMD EPYC), summing to 2.6 min.", "r²SCAN single point, 2 runs (6 atoms, spin-polarised, light settings): 30 s (384 k-points) and 45 s (392 k-points) on 4 vCPUs (AMD EPYC).", "r²SCAN single point with band energies (6 atoms, 968 k-points, bands at 205 k-points, spin-polarised): 11 s on 16 vCPUs (AMD EPYC).", "Together these used 1.8 vCPU-hours."]}}